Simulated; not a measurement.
{"formula": "Y6MnSb2", "space_group": "P-62m", "property": "magnetic ground state among collinear orders", "method": {"name": "r²SCAN+rVV10", "program": "dft", "known_error": "On metals of V to Ni other than oxides and halides in our tests, it told rightly whether a magnet has a net moment or is an antiferromagnet in 82 of 96, made strong magnets' net moments 14% too large on average, and gave moments to 13 of 22 that have no magnetic order. Its competing phases and elements may have used one too. Put on one zero, their energies agreed within 0.13 meV per atom in nine of ten, but about one magnetic run in fifty ended in another state."}, "notes": ["The moments are spins alone, and a site's is that within a sphere whose radius is about 0.4 of its atom's shortest bond.", "A label such as Y1 counts that element's sites, in the structure's order.", "The values with spin–orbit coupling rest on a further run, with no atom moved and the spins started along c. All the others leave it out.", "The polarisation is averaged over about 0.1 eV.", "Moments that are too large can reverse the polarisation's sign, as they do in iron.", "In our tests, without rVV10, r²SCAN made most magnetic metals' net moments too large, a few by over half. A weak moment can be several times too large, and even a large one may not be real."], "caution": "Some of these results are doubtful; see the notes after them.", "structure": {"cell": {"a": 8.151, "c": 4.367}, "sites": [["Y", "3f", 0.4065, 0, 0], ["Y", "3g", 0.7585, 0, 0.5], ["Mn", "1a", 0, 0, 0], ["Sb", "2d", "1/3", "2/3", 0.5]], "relaxed_in": "r²SCAN+rVV10", "starting_structure": "a calculated one from the Open Quantum Materials Database"}, "values": {"magnetic_order": "ferrimagnetic", "kind_of_order_is_decided_in_this_method": true, "net_moment_μB_per_formula_unit": 1.33, "magnetisation_T": 0.062, "site_moments_μB": {"Y1": 0.42, "Y2": 0.34, "Mn": -3.86}, "spin_polarisation_at_fermi_level_percent": 23, "with_spin_orbit": {"sizes_of_spin_moments_μB": {"Y": 0.38, "Mn": 3.85}, "net_spin_moment_μB_per_formula_unit": 1.37}, "without_it_on_the_same_k_points": {"sizes_of_spin_moments_μB": {"Y": 0.38, "Mn": 3.85}, "net_spin_moment_μB_per_formula_unit": 1.37}, "list_of_orders": [{"order": "parallel spins on Mn", "energy_meV_per_magnetic_atom": 0}, {"order": "spins opposed in none of the Mn–Mn pairs at 4.37 Å and 1/3 at 8.15 Å", "energy_meV_per_magnetic_atom": 64}, {"order": "spins opposed in none of the Mn–Mn pairs at 4.37 Å and 2/3 at 8.15 Å", "energy_meV_per_magnetic_atom": 134}, {"order": "spins opposed in all of the Mn–Mn pairs at 4.37 Å and none at 8.15 Å", "energy_meV_per_magnetic_atom": 293}]}, "ground_state": {"method": "r²SCAN+rVV10", "program": "dft", "energy_above_hull_meV_per_atom": 0}, "notes_on_the_results": {"notes": ["By their coarse meshes of k-points, the list's energies can be several meV off.", "The largest moments, on Mn, are outweighed by an opposed spin that is spread over the other atoms and between them.", "This is the lowest state found from six collinear starts. The list's distances and energies, per Mn, are from rougher runs with fewer k-points, on the structure relaxed from parallel spins. With the two compared states relaxed and with the full k-points, the best other state of short period whose large spins aren't parallel (spins opposed in none of the pairs at 4.37 Å and 2/3 at 8.15 Å) lies 128 meV per Mn higher. An order that turns over less often, as with two layers up and two down, or unevenly, as with one spin in four, lies closer to parallel spins, at +63 meV per Mn with the full k-points, but isn't counted as the best other state. The list leaves out further states, from +328 up."]}}